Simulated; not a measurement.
{"formula": "CaLaFeVO6", "space_group": "P1", "property": "band gap", "method": {"name": "HSE06, without phonons or spin–orbit coupling", "program": "dft", "known_error": "In our tests on 44 magnetic insulators of 3d metals, HSE06 missed the measured gap, mostly an edge of absorption, by 0.7 eV on average, and was usually too wide."}, "notes": ["Whether the gap is direct is judged in the zone of the magnetic cell, which is twice as large as the crystal's primitive cell and folds its bands.", "Excitations within a partly filled d shell can absorb light far below this gap.", "The remaining notes are on the crystal's structure and ground state.", "r²SCAN+U can choose the wrong magnetic order, or give one to a crystal that really has none."], "caution": "The crystal's structure or ground state is in some doubt; see the notes after the results.", "values": {"band_gap_eV": 2.63, "gap_type": "direct", "least_direct_gap_eV": 2.63, "sizes_of_the_largest_moments_within_atomic_spheres_μB": {"Fe": 3.98, "V": 0.77, "O": 0.1}}, "structure": {"cell": {"a": 5.442, "b": 5.438, "c": 12.292, "alpha": 102.56, "beta": 102.3, "gamma": 91.4}, "sites": [["Ca", "1a", 0, 0, 0], ["Ca", "1a", 0.3358, 0.3351, 0.6665], ["Ca", "1a", 0.6669, 0.6658, 0.3325], ["La", "1a", 0.1491, 0.1744, 0.3249], ["La", "1a", 0.4836, 0.5078, 0.991], ["La", "1a", 0.8187, 0.8437, 0.6579], ["Fe", "1a", 0.0733, 0.5882, 0.1599], ["Fe", "1a", 0.7407, 0.257, 0.4956], ["Fe", "1a", 0.9073, 0.4227, 0.8279], ["V", "1a", 0.2393, 0.7542, 0.4941], ["V", "1a", 0.4086, 0.9239, 0.8277], ["V", "1a", 0.572, 0.0874, 0.1616], ["O", "1a", 0.0316, 0.552, 0.9944], ["O", "1a", 0.06, 0.4907, 0.5235], ["O", "1a", 0.1198, 0.709, 0.8038], ["O", "1a", 0.1127, 0.632, 0.3301], ["O", "1a", 0.2028, 0.213, 0.8254], ["O", "1a", 0.282, 0.2916, 0.1594], ["O", "1a", 0.3649, 0.8875, 0.6623], ["O", "1a", 0.3918, 0.8215, 0.189], ["O", "1a", 0.4308, 0.0217, 0.4715], ["O", "1a", 0.4427, 0.9658, 0.9946], ["O", "1a", 0.5334, 0.5527, 0.4925], ["O", "1a", 0.6095, 0.6281, 0.8255], ["O", "1a", 0.6971, 0.2205, 0.326], ["O", "1a", 0.702, 0.1314, 0.8563], ["O", "1a", 0.7651, 0.3508, 0.1361], ["O", "1a", 0.7784, 0.2983, 0.6611], ["O", "1a", 0.8651, 0.8828, 0.1594], ["O", "1a", 0.9478, 0.9589, 0.4911]], "relaxed_in": "r²SCAN+U (U = 2.5 eV on Fe and 1 eV on V)", "starting_structure": "a calculated one from the Materials Project"}, "ground_state": {"method": "r²SCAN+U", "program": "dft", "energy_above_hull_meV_per_atom": 26, "band_gap_eV": 1.19, "magnetic_order": "antiferromagnetic"}, "notes_on_the_results": {"notes": ["The remaining notes are on the crystal's structure and ground state.", "The lowest calculated mixture of competing phases rests on the fitted energy of Fe, with which that metal's compounds are usually off by 0.1 eV for each of its atoms, and seldom by over 0.3. Alloys and other metal-rich compounds of Fe are left out in r²SCAN+U, and one of them might lower the mixture."]}, "run_times": {"this_property": ["HSE06 single point with band energies (60 atoms, 12 k-points, bands at 8 k-points, spin-polarised): 5.0 min on 32 vCPUs (AMD EPYC)."]}}